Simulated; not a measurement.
{"material": "amorphous Al₆₈Ba₃₂ oxide", "nominal_atomic_percent": {"Al": 29.06, "Ba": 13.68, "O": 57.26}, "how_its_cells_were_made": "The learned potential PET-MAD-S 1.6 cooled 6 melts of about 102 atoms (starting temperature 3700 to 4300 K) at 82 to 95 K/ps, with its pressure corrected to DFT's, to 45% of their starting temperature, and then to 300 K in a few ps. VASP, in r²SCAN+rVV10 without spin, then relaxed each glass's atoms and volume at 0 K. Springs kept the hot anions from pairing. So fast a quench leaves more disorder than a real glass has, and the composition may really crystallise or unmix.", "cell": "Number 2 of 6. One cell's values scatter about the glass's.", "atoms_in_the_cell": {"Al": 30, "Ba": 14, "O": 59}, "structure": {"method": "A learned potential's quench, last relaxed in r²SCAN+rVV10 by our DFT code.", "cubic_cell_side_angstrom": 11.606, "positions_angstrom": {"Al": [[3.67, 4.55, 0.92], [4.77, 9.26, 3.95], [0.42, 7.01, 7.33], [1.69, 2.32, 1.44], [0.47, 0.95, 10.59], [10.56, 4.31, 6.2], [9.38, 0.21, 9.17], [8.44, 4.4, 11.3], [5.51, 4.84, 9.92], [4.67, 0.51, 7.0], [11.09, 11.53, 1.6], [8.38, 6.23, 1.93], [9.73, 10.95, 3.81], [10.44, 3.02, 9.2], [2.61, 10.41, 6.26], [4.31, 2.85, 7.89], [10.9, 10.06, 6.71], [8.43, 10.87, 0.06], [3.19, 11.35, 9.28], [3.59, 7.69, 6.19], [8.42, 1.84, 1.85], [5.96, 7.21, 8.18], [6.82, 11.18, 2.69], [6.47, 4.02, 1.99], [9.58, 8.71, 1.31], [5.03, 9.65, 8.59], [11.14, 2.33, 3.64], [2.9, 7.32, 2.22], [0.84, 8.58, 1.64], [8.65, 4.01, 3.91]], "Ba": [[6.44, 6.18, 4.9], [4.6, 1.78, 3.73], [6.06, 7.96, 0.42], [2.15, 5.0, 4.83], [10.62, 7.6, 4.26], [1.17, 1.72, 7.09], [11.58, 5.14, 0.85], [7.99, 1.77, 6.41], [3.32, 10.62, 1.04], [7.62, 9.47, 6.39], [9.24, 6.33, 8.93], [2.44, 5.24, 9.21], [0.22, 9.14, 10.15], [5.84, 1.35, 10.99]], "O": [[0.29, 6.66, 9.05], [6.11, 8.46, 9.43], [0.91, 10.71, 6.54], [11.02, 7.72, 1.18], [0.39, 1.3, 0.72], [7.82, 3.3, 0.94], [1.39, 7.77, 3.13], [4.91, 3.46, 1.54], [11.33, 2.97, 5.27], [9.44, 2.63, 3.12], [9.26, 9.36, 11.35], [8.06, 11.4, 3.97], [5.06, 5.79, 8.54], [2.23, 3.65, 0.38], [7.94, 0.03, 10.18], [9.93, 3.86, 10.63], [2.94, 1.28, 1.99], [7.22, 4.86, 10.19], [6.23, 8.62, 4.59], [0.74, 3.16, 2.7], [4.23, 8.42, 2.49], [3.69, 1.18, 8.39], [9.35, 0.54, 1.07], [3.05, 5.6, 2.19], [6.95, 3.68, 3.66], [0.72, 10.28, 1.21], [2.1, 7.17, 6.92], [4.54, 10.64, 10.13], [8.9, 4.14, 5.63], [10.63, 4.13, 7.89], [9.04, 5.9, 0.36], [8.39, 7.91, 2.26], [7.44, 7.01, 7.27], [10.73, 11.51, 10.23], [5.44, 2.09, 6.7], [1.83, 11.5, 10.29], [9.33, 5.44, 3.18], [6.71, 5.74, 1.9], [4.43, 5.43, 11.19], [0.42, 2.31, 9.51], [7.07, 10.41, 1.11], [9.7, 10.91, 7.69], [3.21, 10.17, 7.97], [11.42, 5.85, 6.03], [4.83, 8.26, 7.31], [2.2, 8.01, 0.68], [10.93, 8.37, 7.17], [6.79, 1.25, 2.11], [3.39, 9.21, 5.21], [5.82, 10.93, 7.54], [4.07, 6.42, 5.14], [11.03, 0.57, 3.36], [4.97, 3.25, 9.44], [3.41, 0.31, 5.81], [10.1, 9.97, 5.16], [5.19, 10.87, 3.3], [10.1, 10.04, 2.37], [2.94, 3.64, 7.18], [9.29, 1.85, 8.57]]}}, "density": {"method": "The volume that VASP's r²SCAN+rVV10 gave after the learned potential's quench.", "known_error": "It was 4% from the measured density (root mean square) in 45 oxide glasses and dense films.", "g_per_cm3": 3.9}, "thermal_conductivity": {"method": "Calculated by the harmonic theory of Allen and Feldman, in r²SCAN+rVV10 without spin, by our plane-wave PAW DFT code. That relaxed the cell's atoms again at its volume, to 0.003 eV/Å, and found its force constants by perturbation theory, at 500 eV and Γ. They were interpolated to 4×4×4 wavevectors, with the long-ranged forces of the Born charges. A mode's diffusivity sums its couplings to the others by the heat flux, and we gave that sum's delta function a Gaussian's standard deviation of 1.2 meV, which is four spacings of the lower half of the modes. The modes have Bose–Einstein statistics, and the structure is frozen at every temperature. Anharmonicity, the long free paths of sound waves, any electrons' heat and a film's interfaces are left out.", "known_error": "It usually reads low, and it failed its check on films. For about 55 bulk oxide glasses at room temperature, it gave a median 0.8 of the measured value, and 0.65 to 1.1 for eight in ten. About a quarter of those were measured as diffusivities, which we multiplied by our own heat capacities. For 19 oxide and nitride films the median was 0.8 too, but that range was 0.5 to 1.6, and it predicted the changes between one laboratory's films no better than assuming none. In–Zn and In–Ga–Zn oxides read 0.45 to 0.75, and no oxide of Hf or Zr could be checked. Other temperatures are nearly unchecked, and the cold values can be much lower still, as Si₃N₄'s was at 100 K.", "at_300_k_w_per_m_k": 0.7, "along_x_y_and_z_at_300_k_w_per_m_k": [0.667, 0.769, 0.664], "by_temperature_w_per_m_k": {"100 K": 0.359, "150 K": 0.491, "200 K": 0.585, "250 K": 0.652, "300 K": 0.7, "400 K": 0.763, "500 K": 0.799, "600 K": 0.821}}, "dielectric_response": {"method": "Perturbation theory in r²SCAN+rVV10 by our DFT code, on a shifted 2×2×2 mesh, with the ions' part from the harmonic modes at Γ. One soft mode can dominate that part in a cell.", "known_error": "These weren't themselves checked against measurements. In 356 oxide cells both constants were a median 2% above those of a method in VASP, whose static constant erred by about 25% against measured oxides. That one was 1.6 to 1.8 times too high for five of nine films with much La or Zr, and only 0.4 to 0.6 of the four highest measured constants, those of Nb₂O₅, SrTa₂O₆, LaLuO₃ and a bismuth borate.", "electronic_dielectric_constant": 2.86, "static_dielectric_constant": 10.8, "mean_born_charges_e": {"Al": 2.51, "Ba": 2.61, "O": -1.89}}, "run_times": ["r²SCAN+rVV10 relaxation, perturbation theory with a field and Allen–Feldman sums in our DFT code (103 atoms): 610 s on 16 vCPUs (AMD EPYC)."]}